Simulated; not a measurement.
{"formula": "Cs2NaErCl6", "space_group": "Fm-3m", "property": "point defect", "of": {"defect": "Mg on Er's site"}, "method": {"name": "r²SCAN+rVV10 supercell at one k-point, searched from several starting structures in PBEsol, corrected for its size, and set against HSE06's band edges", "program": "VASP 6.6.1, with our DFT code for the band edges and the permittivity, and pydefect 0.10.1 for the correction", "known_error": "Twenty-four acceptors' levels were 0.26 eV from measured ones on average, and mostly too deep, and localised holes were up to 0.8 eV too deep; formation energies were 0.5 eV off for Schottky and Frenkel pairs, nearly all in halides, and a like calculation of neutral oxygen vacancies was 0.8 eV off."}, "notes": ["Charges from +3 to −1 were calculated, in a supercell of 50 atoms whose images lie 10.6 Å apart. There, at one mean-value k-point, away from Γ, VASP relaxed 19 defect structures with PBEsol, and then, with r²SCAN+rVV10, the best at each charge that the defect held. A relaxation stops, often at its first step in the second functional, once it is predicted to gain under 4 meV more in the first or 8 meV in the second, and that gain is counted. One that runs out of steps may have up to 50 meV left. The size correction (after Kumagai and Oba) uses a static permittivity of 7.1.", "The remaining notes are on the crystal's structure and ground state.", "Er is calculated as trivalent, with its 4f electrons held in the core, so their moment and levels are left out. Its PAW file is pslibrary's, regenerated with an added f projector that was set by agreement with VASP.", "The gap in r²SCAN+rVV10 is usually too narrow, but the 4f levels that are left out, above all Pr's and Tb's, can really lie inside a wide gap, and make the real one narrower still."], "caution": "Some of these results are doubtful; see the notes after them.", "structure": {"cell": {"a": 10.59}, "sites": [["Cs", "8c", 0.25, 0.25, 0.25], ["Na", "4a", 0, 0, 0], ["Er", "4b", 0.5, 0.5, 0.5], ["Cl", "24e", 0.2555, 0, 0]], "relaxed_in": "r²SCAN+rVV10", "starting_structure": "a calculated one from the Materials Project"}, "values": {"host_band_gap_eV": 6.71, "stable_charges": [0, -1], "further_charges_may_be_stable": true, "transition_levels": [{"charges": "0/-1", "above_valence_band_eV": 2.03, "below_conduction_band_eV": 4.68, "kind": "hole localised at the defect"}], "formation_energy_with_fermi_level_at_valence_band_top_eV": {"+1": 1.02, "0": 0.75, "-1": 2.78}, "formation_energy_with_fermi_level_in_mid_gap_eV": -0.58, "growth_for_these_energies": {"favours_the_defect": "most", "chemical_potentials_from_elements_at_0_K_eV": {"Mg": -4.68, "Er": -8.23}, "in_equilibrium_with": ["Cl₂ gas at 1000 K and 1 bar", "solid NaCl from the Materials Project", "solid CsCl from the Materials Project", "solid CsMgCl₃ from the Materials Project"]}, "unpaired_electrons_outside_4f_shells": {"0": 1, "-1": 0}, "capture_of_a_carrier": {"charge_before": 0, "captures": "electron", "zero_phonon_line_eV": 4.68, "relaxation_energy_eV": 1.77, "mean_phonon_energy_meV": 28, "huang_rhys_factor": 62.5, "classical_barrier_to_nonradiative_capture_eV": 1.2, "emission_peak_if_radiative_eV": 2.91, "emission_width_at_300_K_eV": 0.75}}, "ground_state": {"method": "r²SCAN+rVV10", "program": "our DFT code", "energy_above_hull_meV_per_atom": 0, "magnetic_order_without_4f_moments": "none"}, "notes_on_the_results": {"notes": ["Aligned by the mean electrostatic potential, HSE06's valence-band top lies 0.56 eV below r²SCAN+rVV10's, and its conduction-band bottom 0.31 eV above r²SCAN+rVV10's, whose gap is 5.85 eV with the supercell's settings. The 4f electrons of Er are held in the core, so any band edge, level or trapping that they would bring is left out. Unless it is said below, a deep level stays put while those edges move, so its depth changes by that edge's shift.", "At the level (0/−1) the hole is localised on a pair of Cl that were 3.57 Å apart. Its energy is taken from the orbital that it empties, in the distorted cell with that orbital filled, since r²SCAN would spread it out, and moves with the valence-band top from r²SCAN to HSE06. It isn't known whether the defect can turn positive, since no starting structure put a second hole into the first one's distortion.", "At a charge of −1, it has 6 Cl at 2.52 Å, where Er had 6 Cl at 2.59 Å. At a charge of 0 the defect has the localised hole. It is shared by two Cl, which close from 3.57 to 2.69 Å and hold 50% and 47% of its orbital.", "At a charge of +1 it or the atoms near it can rearrange, but the best such structure that was found misses being stable by 0.28 eV where it comes nearest: it has 4 Cl at 2.31 to 2.42 Å, where Er had 6 Cl at 2.59 Å (of which 2 Cl are now 2.97 to 3.00 Å away), and lies 0.5 Å off the site, and 2 Cl atoms have moved 0.9 to 1.0 Å off their sites, and two Cl have formed a bond of 1.99 Å.", "At a charge of 0 the defect can capture an electron from the conduction-band bottom, which frees 4.68 eV. The atoms then move, by 7.8 amu^½ Å in mass-weighted distance, and give 1.77 eV to phonons, so the emission peaks at 2.91 eV. Of that relaxation, 0.37 eV is the correction for the cell's size, mostly for the ions' polarisation beyond it. The motion and its forces are only those within the cell. By the forces that set off that motion, the phonons' mean energy is 28 meV, and so the Huang–Rhys factor is 63. That makes the band 0.53 eV wide at half its height in the cold, and 0.75 eV at 300 K. The two states' parabolas cross 1.2 eV up, which is the classical barrier to capture without light. Any error in HSE06's gap passes into these energies. Stiff modes rule the phonons' mean energy, so the Huang–Rhys factor is a lower bound. The electron is taken from its band's edge, though by this method it first traps itself in this crystal, by 0.45 eV, which would lower the zero-phonon line by as much. In our tests in GaN, this method's emission peaks were 0.15 to 0.9 eV too low.", "By this method a hole also traps itself in the perfect crystal, by 0.93 eV, so no more than the rest of its depth binds it to the defect.", "Cl₂ is taken as no richer than at 1000 K and 1 bar, and all else is at 0 K. With the Fermi level less than 3.93 eV below the conduction-band bottom its energy is below zero, so it would form until it had pushed the Fermi level back.", "Only the nearest neighbours are listed, so longer bonds may be left out. HSE06 often makes so wide a gap too narrow, by a few tenths of an eV or, in the widest, by over 2 eV, so levels may lie further from one edge or both than is given, and one just inside the true gap may be missed. The edges' error also passes into the formation energies of charged states, and of those with a shallow or localised carrier."]}, "run_times": {"this_property": ["Our DFT code, r²SCAN single point, 2 runs (10 atoms): 7 s (3×3×3 k-mesh) and 7 s (5×5×5 k-mesh) on 4 vCPUs (AMD EPYC).", "Our DFT code, r²SCAN single point with band energies, 3 runs (10 atoms): from 7 s (3×3×3 k-mesh, bands at 2 k-points) to 10 s (3×3×3 k-mesh, bands at 20 k-points) on 4 vCPUs (AMD EPYC), summing to 26 s.", "Our DFT code, HSE06 single point (10 atoms, 16 k-points): 16 s on 16 vCPUs (AMD EPYC).", "Our DFT code, r²SCAN DFPT Γ-point phonons, permittivity and Born charges with their ground state (10 atoms, 3×3×3 k-mesh, 4×4×4 k-mesh for the field's response in a reduced basis, 10×10×10 k-mesh for the sum of the electric susceptibility): 4.0 min on 4 vCPUs (AMD EPYC).", "pydefect, finite-size charge corrections, 28 runs: 2 to 4 s each on 4 vCPUs, summing to 74 s.", "Its runs, timed or not, include those on the perfect crystal, and any on an element, but not those behind its hull of competing phases."]}}